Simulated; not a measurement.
{"formula": "Ni4CuAl3", "space_group": "P4/mmm", "property": "relaxed structure and formation energy", "method": {"name": "r²SCAN", "program": "dft", "known_error": "On alloys and other crystals with few anions or none in our tests, it missed measured formation enthalpies by 0.05 eV per atom and volumes by 1.5% on average. Its competing phases and elements may have used one too. Put on one zero, their energies agreed within 0.13 meV per atom in nine of ten, but about one magnetic run in fifty ended in another state."}, "notes": ["A learned potential took the relaxation's first steps, and DFT finished it. No distortion of lower symmetry was looked for, except any that an order of spins or orbitals brings, so the crystal may be unstable against one.", "The hull is built from a list of measured and predicted phases of these elements, in the same method. Most of those were relaxed by a learned potential and then loosely by DFT, which in a few left the potential's cell as it was.", "In our tests the cohesive energies of 22 transition metals missed by 0.4 eV per atom on average, and a compound carries its elements' errors in proportion.", "The states at the Fermi level are averaged over about 0.1 eV.", "A label such as Ni1 counts that element's sites, in the structure's order.", "The formation energy is relative to ferromagnetic fcc Ni, fcc Cu and fcc Al.", "Our list of phases has no other structure of this formula, so none was compared."], "values": {"formation_energy_eV_per_atom": -0.508, "energy_above_hull_meV_per_atom": 25, "cohesive_energy_eV_per_atom": 4.67, "band_gap_eV": 0.0, "states_at_fermi_level_per_eV_per_atom": 0.46, "unenhanced_sommerfeld_coefficient_mJ_per_K2_per_mol_of_atoms": 1.08, "density_g_per_cm3": 6.84, "volume_Å3_per_atom": 11.5, "magnetic_order": "none", "dimensions_of_bonding": 3, "is_polar": false, "nearest_neighbours_Å": {"Ni–Al": 2.43, "Ni–Cu": 2.45}, "neighbours": {"Ni1": "4 Al at 2.43 Å, 4 Cu at 2.45 Å and 6 Ni (1 at 2.78, 1 at 2.81 and 4 at 2.86 Å)", "Ni2": "8 Al (4 at 2.48 and 4 at 2.49 Å) and 6 Ni (1 at 2.81, 4 at 2.86 and 1 at 2.87 Å)", "Cu": "8 Ni at 2.45 Å, 2 Al at 2.75 Å and 4 Cu at 2.86 Å", "Al1": "8 Ni at 2.48 Å and 6 Al (4 at 2.86 and 2 at 2.89 Å)", "Al2": "8 Ni (4 at 2.43 and 4 at 2.49 Å), 1 Cu at 2.75 Å and 5 Al (4 at 2.86 and 1 at 2.89 Å)"}, "lowest_mixture_of_other_formulas": [{"formula": "Ni5Al3", "space_group": "Cmmm", "share_of_atoms": 0.5, "formation_energy_eV_per_atom": -0.559, "structure_is_from": "the Materials Project"}, {"formula": "NiAl", "space_group": "Pm-3m", "share_of_atoms": 0.375, "formation_energy_eV_per_atom": -0.676, "structure_is_from": "the Materials Project"}, {"formula": "Cu", "share_of_atoms": 0.125}], "energy_above_that_mixture_meV_per_atom": 25}, "structure": {"cell": {"a": 2.858, "c": 11.262}, "sites": [["Ni", "2g", 0, 0, 0.1234], ["Ni", "2g", 0, 0, 0.3727], ["Cu", "1c", 0.5, 0.5, 0], ["Al", "1d", 0.5, 0.5, 0.5], ["Al", "2h", 0.5, 0.5, 0.2438]], "relaxed_in": "r²SCAN", "before_relaxation": {"source": "a calculated one from the Alexandria database", "space_group": "P4/mmm", "cell": {"a": 2.927, "c": 11.101}, "sites": [["Ni", "2g", 0, 0, 0.1247], ["Ni", "2g", 0, 0, 0.374], ["Cu", "1c", 0.5, 0.5, 0], ["Al", "1d", 0.5, 0.5, 0.5], ["Al", "2h", 0.5, 0.5, 0.244]]}}, "notes_on_the_results": {"notes": ["The relaxed crystal is itself among the listed phases, one from Alexandria.", "No lower state came from starting with parallel or opposed spins."]}, "run_times": {"relaxation_and_ground_state": ["The learned potential PET-OMat, first guess at the structure, which DFT may not use (8 atoms): 9 s on 4 vCPUs (AMD EPYC).", "r²SCAN single point, 13 runs: from 7 s (8 atoms, 392 k-points, light settings) to 27 s (16 atoms, 200 k-points, spin-polarised, light settings) on 4 vCPUs (AMD EPYC), summing to 2.8 min.", "r²SCAN relaxation (8 atoms, 392 k-points, 6 steps): 18 s on 4 vCPUs (AMD EPYC).", "r²SCAN relaxation (8 atoms, 864 k-points, 4 steps): 8 s on 16 vCPUs (AMD EPYC).", "r²SCAN single point with band energies (8 atoms, 484 k-points, bands at 207 k-points): 17 s on 4 vCPUs (AMD EPYC).", "Together these used 16 vCPU-minutes."]}}